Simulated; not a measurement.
{"formula": "NaAg2VF8", "space_group": "Pm", "property": "relaxed structure and formation energy", "method": {"name": "r²SCAN+rVV10", "program": "dft", "known_error": "On layered crystals in our tests, it missed measured formation enthalpies by 0.08 eV per atom and volumes by 1.9% on average; but in 131 F-rich crystals, r²SCAN+rVV10, mostly without a U, made every volume smaller than the measured one, by 6% on average. Its competing phases and elements may have used any of our builds. Put on one zero, their energies agreed within 0.13 meV per atom in nine of ten, but about one magnetic run in fifty ended in another state."}, "notes": ["A learned potential took the relaxation's first steps, and DFT finished it. No distortion of lower symmetry was looked for, except any that an order of spins or orbitals brings, so the crystal may be unstable against one.", "The hull is built from a list of measured and predicted phases of these elements, in the same method. Most of those were relaxed by a learned potential and then loosely by DFT, which in a few left the potential's cell as it was.", "In our tests the cohesive energies of 22 transition metals missed by 0.4 eV per atom on average, and a compound carries its elements' errors in proportion.", "A label such as F1 counts that element's sites, in the structure's order.", "The formation energy is relative to bcc Na, fcc Ag, bcc V and F₂ molecules.", "Our list of phases has no other structure of this formula, so none was compared.", "r²SCAN+rVV10 puts Cu's and Ag's filled d levels too high, so such a compound's gap is typically 1 to 2 eV too narrow, and can close."], "structure": {"cell": {"a": 4.49, "b": 7.322, "c": 4.625, "beta": 94.07}, "sites": [["Na", "1a", 0, 0, 0], ["Ag", "2c", 0.4638, 0.1894, 0.5362], ["V", "1b", 0.9437, 0.5, 0.0442], ["F", "1a", 0.0168, 0, 0.4931], ["F", "1a", 0.5027, 0, 0.9477], ["F", "1b", 0.1989, 0.5, 0.3572], ["F", "1b", 0.6918, 0.5, 0.7276], ["F", "2c", 0.153, 0.3205, 0.8922], ["F", "2c", 0.7259, 0.3261, 0.1991]], "relaxed_in": "r²SCAN+rVV10", "before_relaxation": {"source": "a calculated one from the Alexandria database", "space_group": "P2/m", "cell": {"a": 5.108, "b": 7.001, "c": 5.281, "beta": 94.98}, "sites": [["Na", "1a", 0, 0, 0], ["Ag", "2l", 0.5, 0.2517, 0.5], ["V", "1b", 0, 0.5, 0], ["F", "2m", 0.3082, 0, 0.3178], ["F", "2n", 0.2716, 0.5, 0.2849], ["F", "4o", 0.1754, 0.3047, 0.8442]]}}, "values": {"formation_energy_eV_per_atom": -2.377, "energy_above_hull_meV_per_atom": 49, "cohesive_energy_eV_per_atom": 4.0, "band_gap_eV": 0.75, "gap_is_direct": true, "least_direct_gap_eV": 0.75, "density_g_per_cm3": 4.84, "volume_Å3_per_atom": 12.64, "magnetic_order": "none", "dimensions_of_bonding": 3, "is_polar": true, "nearest_neighbours_Å": {"V–F": 1.78, "Na–F": 2.23, "Ag–F": 2.25}, "neighbours": {"Na": "8 F (6 at 2.23 to 2.51 and 2 at 2.87 Å)", "Ag": "7 F at 2.25 to 2.86 Å and 1 Ag at 2.77 Å [1 more F at 3.07 Å]", "V": "6 F (1 at 1.78 and 5 at 1.79 Å) [VF₆ octahedron, angles 87 to 95°]", "F1": "2 Na at 2.28 and 2.35 Å and 4 Ag (2 at 2.44 and 2 at 2.86 Å)", "F2": "2 Na at 2.23 and 2.29 Å and 2 Ag at 2.35 Å", "F3 and F4": "1 V at 1.78 to 1.79 Å and 2 Ag at 2.62 to 2.67 Å", "F5": "1 V at 1.79 Å, 1 Ag at 2.43 Å and 1 Na at 2.51 Å", "F6": "1 V at 1.79 Å, 1 Ag at 2.25 Å (V–F–Ag 157°) and 1 Na at 2.87 Å"}, "shortest_distances_of_other_pairs_Å": {"Na–Ag": 3.39, "Na–V": 3.68, "Ag–V": 3.82}, "lowest_mixture_of_other_formulas": [{"formula": "NaVF6", "space_group": "Pnma", "share_of_atoms": 0.667, "formation_energy_eV_per_atom": -3.054, "structure_is_from": "the Materials Project"}, {"formula": "AgF", "space_group": "P6_3/mmc", "share_of_atoms": 0.333, "formation_energy_eV_per_atom": -1.169, "structure_is_from": "our own calculations"}], "energy_above_that_mixture_meV_per_atom": 49}, "notes_on_the_results": {"notes": ["The crystal's relaxation began in space group P2/m with 12 atoms in the primitive cell, and didn't keep that symmetry.", "Through its 8 F, Na shares faces with 2 Ag, edges with 4 Ag and 2 V, and corners with 4 Na and 2 Ag. Through its 7 F, Ag shares faces with 1 Na and 1 Ag, edges with 2 Na and 1 Ag, and corners with 1 Na, 4 Ag and 4 V. Through its 6 F, V shares edges with 2 Na, and corners with 8 Ag.", "The crystal's strongest bonds, judged by their lengths, formed layers before its relaxation, and now form a three-dimensional network. A bond that joins them, Ag–F, has shortened from 2.59 to 2.25 Å.", "The AgF in the mixture lies 30 meV per atom below a measured form, which is in space group Fm-3m (COD 9008598).", "No lower state came from starting with parallel or opposed spins.", "The band gap is direct, at the zone-boundary point k = (0.5, 0, −0.5). The conduction bands are as low at the zone-boundary point k = (0.5, 0.5, −0.5), to within 0.01 eV. Here k is in the reciprocal axes of the conventional cell."]}, "run_times": {"relaxation_and_ground_state": ["The learned potential PET-OMat, first guess at the structure, which DFT may not use (12 atoms): 10 s on 4 vCPUs (AMD EPYC).", "r²SCAN+rVV10 single point, 2 runs (12 atoms): 18 s (108 k-points, light settings) and 28 s (60 k-points, spin-polarised) on 4 vCPUs (Intel Xeon).", "r²SCAN+rVV10 single point, 21 runs (spin-polarised, light settings): from 6 s (12 atoms, 108 k-points) to 34 s (24 atoms, 54 k-points) on 16 vCPUs (Intel Xeon), summing to 5.5 min.", "r²SCAN+rVV10 relaxation, 9 runs: from 16 s (24 atoms, 60 k-points, 2 steps) to 4.4 min (24 atoms, 108 k-points, spin-polarised, 25 steps) on 16 vCPUs (Intel Xeon), summing to 11 min.", "r²SCAN+rVV10 relaxation, unconverged (24 atoms, 108 k-points, spin-polarised, 31 steps): 54 min on 32 vCPUs (Intel Xeon).", "r²SCAN+rVV10 relaxation, 2 runs (24 atoms, 144 k-points, spin-polarised, 2 steps): 6.2 to 6.4 min each on 32 vCPUs (Intel Xeon).", "r²SCAN+rVV10 relaxation, 2 runs (12 atoms): 98 s (224 k-points, 2 steps) and 12 min (216 k-points, 20 steps) on 16 vCPUs (Intel Xeon).", "r²SCAN+rVV10 single point (24 atoms, 256 k-points, spin-polarised): 5.3 min on 32 vCPUs (Intel Xeon).", "r²SCAN+rVV10 single point (24 atoms, 144 k-points): 6.6 min on 16 vCPUs (Intel Xeon).", "r²SCAN+rVV10 single point, 6 runs (12 atoms): from 22 s (90 k-points, light settings) to 66 s (280 k-points) on 4 vCPUs (Intel Xeon), summing to 5.4 min.", "r²SCAN+rVV10 relaxation (12 atoms, 120 k-points, 2 steps): 37 s on 4 vCPUs (Intel Xeon).", "r²SCAN+rVV10 single point with band energies, 2 runs (12 atoms, 150 k-points): 44 s (bands at 36 k-points) and 76 s (bands at 257 k-points) on 4 vCPUs (Intel Xeon).", "Together these used 49 vCPU-hours."]}}